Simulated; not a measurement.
{"formula": "ZrTe3", "space_group": "P2_1/m", "property": "one free layer's structure and bands, and the energy to peel it off the crystal", "method": {"name": "r²SCAN+rVV10", "program": "dft", "known_error": "In our tests its exfoliation energies lay within the wide scatter of measurements for three crystals and 35% under the one measurement for a fourth, and of gapless layers only graphene has been compared, whose work function it put 0.3 eV too low."}, "notes": ["The layer's values leave out spin–orbit coupling.", "The shortest contact between the crystal's layers is Te–Te.", "The layer was relaxed with about 14 Å of vacuum between its images, keeping its symmetry, and wasn't tested for distortions or unstable vibrations. Its cell is converged to about 0.3% by its stress, with any steps made between relaxations in fixed cells.", "The space group and the ground state are the bulk crystal's, as are the sizes of the errors in the later notes, though their warnings about the method hold for the layer too."], "caution": "Some of these results are doubtful; see the notes after them.", "structure": {"free_layer": {"layer_group_in_its_standard_setting": "p2_1/m11", "cell": {"a": 3.943, "b": 5.902, "gamma": 90.0}, "columns": ["element", "x", "y", "height_Å"], "atoms": [["Zr", 0.75, 0.2497, -1.698], ["Zr", 0.25, 0.7503, 1.698], ["Te", 0.25, 0.4865, -3.412], ["Te", 0.25, 0.0084, -3.371], ["Te", 0.75, 0.7494, -0.538], ["Te", 0.25, 0.2506, 0.538], ["Te", 0.75, 0.9916, 3.371], ["Te", 0.75, 0.5135, 3.412]], "relaxed_in": "r²SCAN+rVV10"}, "bulk_crystal": {"cell": {"a": 5.902, "b": 3.943, "c": 10.242, "beta": 97.89}, "sites": [["Zr", "2e", 0.2103, 0.25, 0.3332], ["Te", "2e", 0.0707, 0.25, 0.83], ["Te", "2e", 0.5941, 0.25, 0.8365], ["Te", "2e", 0.7364, 0.25, 0.4466]], "relaxed_in": "r²SCAN+rVV10", "starting_structure": "a measured one from the Crystallography Open Database"}}, "values": {"exfoliation_energy_meV_per_Å2": 23.5, "exfoliation_energy_meV_per_atom": 68, "layer_band_gap_eV": 0.0, "layer_states_at_fermi_level_per_eV_per_atom": 0.29, "layer_band_overlap_eV": 0.61, "layer_work_function_eV": 5.09, "layer_magnetic_order": "none", "layer_thickness_between_outermost_nuclei_Å": 6.82, "layer_strain_when_freed_percent": 0.0, "layer_spacing_in_the_crystal_Å": 10.15, "shortest_contact_between_layers_Å": 4.17}, "ground_state": {"method": "r²SCAN+rVV10", "program": "dft", "energy_above_hull_meV_per_atom": 0, "magnetic_order": "none"}, "notes_on_the_results": {"notes": ["The layer's bands overlap only slightly, and the method makes gaps too narrow, so the real layer may have one."]}, "run_times": {"this_property": ["r²SCAN+rVV10 single point, 9 runs (8 atoms): from 13 s (140 k-points, cell with vacuum) to 77 s (140 k-points, spin-polarised, cell with vacuum) on 16 vCPUs, summing to 6.1 min.", "r²SCAN+rVV10 relaxation in a fixed cell, 3 runs (8 atoms, 140 k-points, cell with vacuum, 5 steps): 42 s to 1.9 min each on 16 vCPUs (AMD EPYC), summing to 4.2 min.", "r²SCAN+rVV10 single point with band energies, 3 runs (8 atoms, 140 k-points, cell with vacuum): from 14 s (bands at 31 k-points) to 47 s (bands at 157 k-points) on 16 vCPUs, summing to 86 s.", "Together these used 3.1 vCPU-hours."]}}